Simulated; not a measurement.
{"formula": "Ni2CuZn3", "space_group": "P4/mmm", "property": "electric field gradients and quadrupole couplings", "method": {"name": "r²SCAN", "program": "our DFT code", "known_error": "In our tests on 74 crystals, 83 quadrupole couplings of various elements lay typically 10% from the measured ones, and within 25% four times in five, though small ones can be far off."}, "notes": ["The gradients are for atoms at rest. Vzz is the tensor's principal value of largest size. A coupling is the size of eQVzz/h, for the isotope's tabulated quadrupole moment Q (Stone, IAEA, INDC(NDS)-0833, 2021). A site's number counts its element's sites in the structure's order.", "The gradient at Ni is less sure than the known error says. In our repeats of gradients over 0.3 × 10²¹ V/m² that passed our other checks, our DFT code's and VASP's sizes differed by over a quarter at 17 of 48 sites of Ni and 12 of 44 of Ir, against 4% of all others."], "caution": "Some of these results are doubtful; see the notes after them.", "structure": {"cell": {"a": 2.689, "c": 9.846}, "sites": [["Ni", "2g", 0, 0, 0.3377], ["Cu", "1a", 0, 0, 0], ["Zn", "1d", 0.5, 0.5, 0.5], ["Zn", "2h", 0.5, 0.5, 0.1757]], "relaxed_in": "r²SCAN", "starting_structure": "a calculated one from the Alexandria database"}, "values": {"sites": {"Ni": {"Vzz_1e21_V_per_m2": 1.75, "asymmetry": 0.0, "isotope": "61Ni", "quadrupole_coupling_size_MHz": 6.86, "highest_NQR_line_MHz": 3.43}, "Cu": {"Vzz_1e21_V_per_m2": 1.63, "asymmetry": 0.0, "Vzz_axis": "along c", "isotope": "63Cu", "quadrupole_coupling_size_MHz": 8.67, "highest_NQR_line_MHz": 4.33}, "Zn1": {"Vzz_1e21_V_per_m2": -0.92, "asymmetry": 0.0, "isotope": "67Zn", "quadrupole_coupling_size_MHz": 2.71, "highest_NQR_line_MHz": 0.812}, "Zn2": {"Vzz_1e21_V_per_m2": -0.86, "asymmetry": 0.0, "isotope": "67Zn", "quadrupole_coupling_size_MHz": 2.55, "highest_NQR_line_MHz": 0.764}}}, "ground_state": {"method": "r²SCAN", "program": "our DFT code", "energy_above_hull_meV_per_atom": 3, "magnetic_order": "none"}, "notes_on_the_results": {"notes": ["By Löwdin's projections, Cu's d orbitals hold 9.82 electrons, and dxy + dx²−y² − (dxz + dyz)/2 − dz² is 0.00, with z along the axis of Vzz. These counts move charge from anions to cations, so they compare only between sites with like neighbours, and to about 0.03 electron. A positive imbalance makes Vzz more positive, but uneven p orbitals, which aren't counted, often outweigh it.", "At Ni, Zn1 and Zn2, a coarser mesh of k-points may change the gradient by up to a quarter, or by 0.04 × 10²¹ V/m² where it is small."]}, "run_times": {"this_property": ["Our DFT code, r²SCAN single point with electric field gradients (6 atoms, 5,400 k-points): 15 s on 16 vCPUs (AMD EPYC).", "Our DFT code, r²SCAN single point with electric field gradients (6 atoms, 2,592 k-points): 23 s on 4 vCPUs (AMD EPYC).", "Our DFT code, r²SCAN single point (6 atoms, 1,200 k-points): 19 s on 4 vCPUs (AMD EPYC).", "Together these used 6.8 vCPU-minutes."]}}